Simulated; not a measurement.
{"title": "A matched pair for the selective deposition of Ru: Ru(tmm)(CO)₃, with Si(nPr)(OMe)₃ as the inhibitor, on Ru(0001) and on SiO₂", "precursor": "Ru(tmm)(CO)₃ [tricarbonyl(trimethylenemethane)ruthenium]", "inhibitor": "Si(nPr)(OMe)₃ [trimethoxy(propyl)silane]", "co-reactant": "H₂ [hydrogen]", "series": ["Selective deposition: Ru(tmm)(CO)₃ [tricarbonyl(trimethylenemethane)ruthenium], after Si(nPr)(OMe)₃ [trimethoxy(propyl)silane], on two surfaces. The first is each member in turn, and the second is amorphous SiO₂ with 4.1 OH per nm²", "Selective deposition: each precursor, after Si(nPr)(OMe)₃ [trimethoxy(propyl)silane], on two surfaces. The first is bare Ru(0001), and the second is amorphous SiO₂ with 4.1 OH per nm²", "Selective deposition: Ru(tmm)(CO)₃ [tricarbonyl(trimethylenemethane)ruthenium], after each inhibitor, on two surfaces. The first is bare Ru(0001), and the second is amorphous SiO₂ with 4.1 OH per nm²", "Selective deposition: Ru(tmm)(CO)₃ [tricarbonyl(trimethylenemethane)ruthenium], after Si(nPr)(OMe)₃ [trimethoxy(propyl)silane], on two surfaces. The first is bare Ru(0001), and the second is each member in turn"], "method": "Plane-wave PAW DFT, on periodic slabs. Learned potentials quenched any glass and proposed the poses and paths, and r²SCAN+rVV10 refined the lowest, so it gives the structures, bond lengths and charges. The other functionals' energies are single points on those structures, with hybrids only where the slab has a gap. A lower pose or path may exist, and only a few sorts of first reaction were searched. On a layer those were up to three sorts at what is left of the surface, and one attack on the inhibitor.", "known_errors": "Such calculations failed our test of whether they predict a measured selectivity. A kinetic rule, which we fixed beforehand, turned their energies into a call of growth on one surface, on the other, or with no selectivity. It was right for 22 of 50 published cases (44%), where always saying “no selectivity” is right for 25. Of the 25 selective cases it got 6 and had 3 backwards, and it called 9 of the other 25 selective. Where all the functionals agreed it was right for 19 of 38. On 24 further cases it got 11, as does that same guess. This tests the slabs, the energies and that rule together, and says nothing of any one energy's accuracy. The simpler comparisons of rates that are given here weren't tested themselves, and neither they nor the methods' agreement should be read as a forecast of whether or where a film grows. Each surface is one small, ideal patch, which is taken to stay as it is. A rate is that of the most reactive site that was found, however scarce, so a face with few such sites can seem as reactive as one with many. Steps, grain boundaries, dirt, later reactions, the precursor's decomposition in the gas and the growth of nuclei are left out, so a ratio of first steps' rates isn't a film's selectivity. This method's transition states missed our check against measurements: r²SCAN+rVV10 put 18 of 19, mostly of small molecules on silicon and metals, lower against the gas than experiments do, and was off by 0.38 eV on average (76% of their mean size, or 3.7 decades in a rate at 250 °C), and rev-vdW-DF2 by 0.30 eV (59%). A second check judged r²SCAN+rVV10's mean errors by pass marks that we fixed beforehand. Its measurements are mostly of small molecules, and its desorptions mostly of weakly bound ones, near 200 K. The 55 free-energy barriers to desorption from metals were 22% off, mostly too high, which passes, but is no better than guessing one value for all (rev-vdW-DF2 was 30% off, mostly too low, and misses). Without Au and Ag r²SCAN+rVV10's error is 32%, which would miss. The 31 on bare oxides and graphite were 18% off, which passes (rev-vdW-DF2 was 29% off, and misses). The 20 prefactors of desorption were 1.5 decades off, mostly too high, which only just passes, but is no better than guessing one value for all. The 16 free-energy barriers to a first reaction on metals were 26% off, mostly too low, which misses (rev-vdW-DF2 was 26% off, mostly too low, and misses). The 14 free-energy barriers to a layer's decomposition on metals were 51% off, mostly too high, which misses, and is no better than guessing one value for all (rev-vdW-DF2 was 50% off, and misses). The worst was four times too high, in a perfect layer that left its fragments no free site, and 3 more layers gave no value. The 10 chances that a precursor reacts at a collision were 4.2 decades off, too high in 8, which misses, and is no better than guessing one value for all (rev-vdW-DF2 was 4.0 decades off, too high in 8, and misses). About half of those references are our estimates from the dose that saturates a face, whereas the calculation is for its best site. The 12 chances that H₂ or CH₄ reacts at a collision with a metal were 1.6 decades off, too high in 12, which passes (rev-vdW-DF2 was 1.0 decades off, too high in 10, and passes). The 43 full layers' densities were 27% off, which misses. On metals the outcome was right for 42 of 43 molecules that react on heating, and 18 of 27 that leave whole, which misses. Another 5 of its slowest cases hadn't ended. No rate was checked for a precursor of Mo, Ru or Hf, on a native oxide, or for any precursor on a layer. The SiO₂ slab isn't in its lowest form. The values here count from the slab as it was prepared, unless they say otherwise.", "definitions": "Energies are electronic ones, in eV, with no zero-point term. A binding energy, a top and a reaction energy count from the surface and the molecule apart, and are negative where they lie lower. A reaction's top is its highest saddle, or what stands in for one, and its products may lie higher still. Its barrier is that top above the whole molecule's bound state, as it's given. No barrier was searched between that state and the gas or a path's start, so the desorption barrier is taken as the binding's size. A reaction's values are those of the site where its path was followed, and its product may lie lower at another. A table of the fastest reaction's rates takes each method's own fastest at each temperature. But on a layer each reaction's way in from the gas was followed too, and gives the top where it's the harder step. A layer's loss counts from the intact layer, with any co-reactant apart. It's that of one of the better-held molecules, so a weaker one may go sooner, and the last ones later. A method that has no value for it is given r²SCAN+rVV10's in the fates. Those and the uptakes are a freshly dosed layer's, before any co-reactant. A star marks what is bound to the surface, and ·H a molecule or ligand that has taken up a hydrogen.", "rates": {"about": "Rates are by transition-state theory, from each named method's energies on r²SCAN+rVV10's structures, with a value for each temperature. The spread is the range of the methods' logarithms. rev-vdW-DF2 and optB88-vdW are close kin, so their agreement shows little. Gases are ideal, with their translation, rigid rotation, symmetry number and spin. Calculated vibrations are r²SCAN+rVV10's harmonic ones, of the whole molecule and of the surface's light atoms that it engages. A small imaginary one counts as real, and any under 50 cm⁻¹ is raised to that. Estimated vibrations come from a rule of ours, which turns a gas's rigid motions into soft vibrations and is fitted to calculated ones, so their prefactors are only typical ones. On 919 calculated states, most of them outside that fit, it misses the free energy's thermal part by 12% on average (about 13-fold in a rate at 280 °C), and by far more with bulky ligands, so it's shifted to match a like calculated state where there is one. For a bulky precursor that is bonded or reacting on an insulator's layer, that shift instead comes from fits of ours to how tightly its structure is held, made on about 4,000 calculated states. With each face left out in turn, they miss those states' thermal part by 5% on average (about threefold in a rate at 250 °C). They're less sure in the most crowded states, and at a top that is no saddle. On a conductor's layer the same fits are used, and are less sure, since they were made on insulators. They're corrected there by half of their mean miss on the clean face, for that precursor or else for others. Every site is taken to cover 0.2 nm², to match the calculated one, to ignore its neighbours and to trap each molecule that strikes it while it's empty. Desorption follows from that by detailed balance. “At once” marks a constant over kT/h, about 10¹³ s⁻¹, where this theory fails and no spread is given. A reaction's rate is how fast an unreacted site is converted for good, if that were its only reaction. A product can fall back until its by-product leaves, or until a further step uses it up, which is assumed to take a second. Only the time that a site spends unreacted is counted, so a rate can exceed that step's. A reaction with no barrier, whose product lies below the bound molecule, is taken straight from the gas, with no wait as that molecule, so its rate is an upper limit. A layer's group that leaves as a molecule counts as lost only once it's in the gas. An H atom that splits off an arriving molecule on a metal is assumed not to return. The rate includes the wait for a molecule, so it can't exceed the collisions, and methods that all reach that limit may still differ on the barrier. Tunnelling, other conformers and a weakly bound molecule's free gliding are left out, so the spread isn't the whole error. These are single steps on an ideal face, and not rates of growth.", "celsius": [150, 250, 350], "pressures_Pa": {"precursor": 10, "inhibitor": 100, "co-reactant": 100}}, "surfaces": {"Ru(0001)": {"is": "bare Ru(0001)", "work_function_eV": {"r²SCAN+rVV10": 5.15}}, "SiO₂": {"is": "amorphous SiO₂ with 4.1 OH per nm²", "note": "This is one patch of 1.5 nm² of one glass, whose sites differ from each other and from other patches'. It has strained small rings, and hollows about 5 Å deep.", "its_form_here": "These are the values of another form of the surface, 0.02 eV below the prepared one in r²SCAN+rVV10, to which it relaxed once a molecule was taken off.", "slab's_band_edges_from_the_vacuum_eV": {"r²SCAN+rVV10": {"highest_filled": -7.92, "lowest_empty": -1.73}, "HSE06-D3(BJ)": {"highest_filled": -8.86, "lowest_empty": -1.55}}}}, "precursor_on_the_clean_surfaces": {"Ru(0001)": {"cell": "1.01 nm², 64 atoms before the gas, 3×3 k-points and 540 eV", "doubts": ["Some of these results are doubtful; see the notes after them."], "whole_molecule": {"held_by": "10 bonds between its C and the face's Ru, 3 bonds between its Ru and the face's Ru and 1 bond between its O and the face's Ru", "shortest_distances_Å": {"its C to the face's Ru": 2.0, "its Ru to the face's Ru": 2.66, "its O to the face's Ru": 2.19}, "its_most_stretched_bond": "Ru–C, by 61%", "bader_charge_of_the_bound_molecule_e": -1.39, "binding_energy_eV": {"r²SCAN+rVV10": -4.17, "rev-vdW-DF2": -3.54, "optB88-vdW": -3.2, "spread": "0.97 eV (23%)"}, "vibrations": "calculated", "desorption": {"log10_prefactor_per_second_at_250_C": 18.9, "log10_rate_constant_per_second": {"r²SCAN+rVV10": [-32.3, -22.5, -15.8], "rev-vdW-DF2": [-24.7, -16.3, -10.7], "optB88-vdW": [-20.7, -13.1, -8.0], "spread": [11.6, 9.4, 7.8]}}}, "fastest_reaction_by_r²SCAN+rVV10_at_250_C": {"equation": "Ru(tmm)(CO)₃ → C₇H₅O₃Ru* + H*, by C–H scission", "doubts": ["Its top is the highest structure on the lowest way through all that DFT's search calculated, and may be no true saddle.", "Some of these results are doubtful; see the notes after them."], "sort": "scission of one of its C–H bonds", "lengths_at_its_top_Å": {"C–H, parting": 1.57}, "bader_charge_of_the_gas's_atoms_at_its_end_e": -1.74, "barrier_eV": {"r²SCAN+rVV10": 0.26, "rev-vdW-DF2": 0.26, "optB88-vdW": 0.31, "spread": "0.05 eV (19%)"}, "top_eV": {"r²SCAN+rVV10": -3.91, "rev-vdW-DF2": -3.27, "optB88-vdW": -2.89, "spread": "1.02 eV (26%)"}, "reaction_energy_eV": {"r²SCAN+rVV10": -4.55, "rev-vdW-DF2": -3.88, "optB88-vdW": -3.49, "spread": "1.06 eV (23%)"}, "vibrations": "calculated", "log10_prefactor_per_second_at_250_C": 13.1, "notes_on_the_results": {"doubts": ["An approximate top stands in for its transition state, so its rate is rough."]}}, "log10_rate_of_the_fastest_reaction_per_site_per_second": {"r²SCAN+rVV10": [4.2, 4.2, 4.1], "rev-vdW-DF2": [4.2, 4.2, 4.1], "optB88-vdW": [4.2, 4.2, 4.1], "spread": [0.0, 0.0, 0.0]}, "other_reactions": [{"equation": "Ru(tmm)(CO)₃ → Ru(tmm)(CO)₂* + CO*", "doubts": ["Some of these results are doubtful; see the notes after them."], "r²SCAN+rVV10": {"reaction_energy_eV": -4.26}, "notes_on_the_results": {"doubts": ["At 250 °C its product mostly falls back.", "Its top has no imaginary vibration among the atoms that were moved, so it's very flat, or needs more of the face to move.", "Its reaction energy is that of a lower form of the product, to which no way was calculated."]}}], "notes_on_the_results": {"doubts": ["The bound molecule has a bond far longer than in the gas (Ru–C, by 61%), so it's only loosely called whole. Its binding, and the barriers that count from it, are those of a molecule that has already opened or partly come apart."]}}, "SiO₂": {"cell": "1.45 nm², 101 atoms before the gas, 1×1 k-points and 540 eV", "whole_molecule": {"held_by": "1 hydrogen bond between its O and the face's H", "shortest_distances_Å": {"its O to the face's H": 2.04}, "bader_charge_of_the_bound_molecule_e": 0.04, "binding_energy_eV": {"r²SCAN+rVV10": -0.86, "rev-vdW-DF2": -0.73, "optB88-vdW": -1.06, "HSE06-D3(BJ)": -0.93, "ωB97M-V": -0.89, "spread": "0.33 eV (38%)"}, "vibrations": "calculated", "desorption": {"log10_prefactor_per_second_at_250_C": 17.6, "log10_rate_constant_per_second": {"r²SCAN+rVV10": [8.8, 10.5, 11.6], "rev-vdW-DF2": [10.3, 11.7, 12.7], "optB88-vdW": [6.3, 8.5, 9.9], "HSE06-D3(BJ)": [7.9, 9.8, 11.0], "ωB97M-V": [8.4, 10.2, 11.4], "spread": [4.0, 3.2, 2.8]}}}, "fastest_reaction_by_r²SCAN+rVV10_at_250_C": {"equation": "O–H* + Ru(tmm)(CO)₃ → O–Ru(CO)₃(tmm·H)*", "doubts": ["Some of these results are doubtful; see the notes after them."], "sort": "addition of the face's O–H to its tmm ligand and its Ru", "lengths_at_its_top_Å": {"O–H, parting": 1.51, "H–C, forming": 1.3, "Ru–O, forming": 3.41}, "bader_charge_of_the_gas's_atoms_at_its_end_e": 0.73, "barrier_eV": {"r²SCAN+rVV10": 1.03, "rev-vdW-DF2": 0.96, "optB88-vdW": 0.96, "HSE06-D3(BJ)": 1.05, "ωB97M-V": 1.02, "spread": "0.09 eV (9%)"}, "top_eV": {"r²SCAN+rVV10": 0.17, "rev-vdW-DF2": 0.24, "optB88-vdW": -0.1, "HSE06-D3(BJ)": 0.12, "ωB97M-V": 0.13, "spread": "0.34 eV (200%)"}, "reaction_energy_eV": {"r²SCAN+rVV10": -1.23, "rev-vdW-DF2": -1.05, "optB88-vdW": -1.39, "HSE06-D3(BJ)": -1.19, "ωB97M-V": -1.33, "spread": "0.34 eV (28%)"}, "vibrations": "calculated", "log10_prefactor_per_second_at_250_C": 12.0, "notes_on_the_results": {"doubts": ["By r²SCAN+rVV10 at 250 °C its product mostly falls back, so its rate rests on the assumed further step, and would be higher if that is quicker.", "Its reaction energy is that of a lower form of the product, to which no way was calculated."]}}, "log10_rate_of_the_fastest_reaction_per_site_per_second": {"r²SCAN+rVV10": [-3.4, -3.8, -5.5], "rev-vdW-DF2": [-4.3, -5.5, -6.9], "optB88-vdW": [-0.3, -2.2, -4.2], "HSE06-D3(BJ)": [-2.8, -4.1, -5.8], "ωB97M-V": [-3.0, -3.0, -4.6], "spread": [4.0, 3.3, 2.7]}, "other_reactions": [{"equation": "Ru(tmm)(CO)₃ → Ru(tmm)(CO)₂* + CO", "doubts": ["Some of these results are doubtful; see the notes after them."], "r²SCAN+rVV10": {"reaction_energy_with_the_by_product_in_the_gas_eV": 0.93}, "notes_on_the_results": {"doubts": ["Its saddle is very loose, or another motion's."]}}]}}, "inhibitor_on_the_clean_surfaces": {"Ru(0001)": {"cell": "1.01 nm², 64 atoms before the gas, 3×3 k-points and 540 eV", "whole_molecule": {"held_by": "2 bonds between its O and the face's Ru", "shortest_distances_Å": {"its O to the face's Ru": 2.26}, "bader_charge_of_the_bound_molecule_e": -0.05, "binding_energy_eV": {"r²SCAN+rVV10": -1.86, "rev-vdW-DF2": -1.43, "optB88-vdW": -1.58, "spread": "0.43 eV (23%)"}, "vibrations": "calculated", "desorption": {"log10_prefactor_per_second_at_250_C": 20.2, "log10_rate_constant_per_second": {"r²SCAN+rVV10": [-1.2, 2.9, 5.6], "rev-vdW-DF2": [3.9, 7.0, 9.1], "optB88-vdW": [2.1, 5.6, 7.9], "spread": [5.1, 4.1, 3.5]}}}, "fastest_reaction_by_r²SCAN+rVV10_at_250_C": {"equation": "Si(nPr)(OMe)₃ → C₆H₁₅O₃Si* + H*, by C–H scission", "doubts": ["Some of these results are doubtful; see the notes after them."], "sort": "scission of one of its C–H bonds", "lengths_at_its_top_Å": {"C–H, parting": 1.5}, "bader_charge_of_the_gas's_atoms_at_its_end_e": -0.64, "barrier_eV": {"r²SCAN+rVV10": 0.45, "rev-vdW-DF2": 0.5, "optB88-vdW": 0.65, "spread": "0.20 eV (44%)"}, "top_eV": {"r²SCAN+rVV10": -1.41, "rev-vdW-DF2": -0.93, "optB88-vdW": -0.93, "spread": "0.48 eV (34%)"}, "reaction_energy_eV": {"r²SCAN+rVV10": -2.33, "rev-vdW-DF2": -1.81, "optB88-vdW": -1.79, "spread": "0.54 eV (23%)"}, "vibrations": "calculated and estimated", "log10_prefactor_per_second_at_250_C": 11.0, "notes_on_the_results": {"doubts": ["By r²SCAN+rVV10 at 250 °C its H could return within a second, so its rate holds only if that H is carried off.", "Its reaction energy is that of a lower form of the product, to which no way was calculated."]}}, "log10_rate_of_the_fastest_reaction_per_site_per_second": {"r²SCAN+rVV10": [5.3, 5.3, 5.2], "rev-vdW-DF2": [5.3, 5.1, 4.0], "optB88-vdW": [4.6, 5.0, 4.0], "spread": [0.7, 0.3, 1.2]}, "other_reactions": [{"equation": "Si(nPr)(OMe)₃ → Si(nPr)(OMe)₂* + OMe*", "doubts": ["Some of these results are doubtful; see the notes after them."], "r²SCAN+rVV10": {"reaction_energy_eV": -2.34}, "notes_on_the_results": {"doubts": ["At 250 °C its product mostly falls back.", "Its reaction energy is that of a lower form of the product, to which no way was calculated."]}}]}, "SiO₂": {"cell": "1.45 nm², 101 atoms before the gas, 1×1 k-points and 540 eV", "whole_molecule": {"held_by": "2 hydrogen bonds between its O and the face's H", "shortest_distances_Å": {"its O to the face's H": 1.68}, "bader_charge_of_the_bound_molecule_e": 0.07, "binding_energy_eV": {"r²SCAN+rVV10": -1.42, "rev-vdW-DF2": -1.36, "optB88-vdW": -1.7, "HSE06-D3(BJ)": -1.54, "ωB97M-V": -1.47, "spread": "0.34 eV (24%)"}, "vibrations": "calculated", "desorption": {"log10_prefactor_per_second_at_250_C": 20.5, "log10_rate_constant_per_second": {"r²SCAN+rVV10": [4.8, 7.8, 9.9], "rev-vdW-DF2": [5.6, 8.5, 10.4], "optB88-vdW": [1.5, 5.2, 7.6], "HSE06-D3(BJ)": [3.4, 6.7, 8.9], "ωB97M-V": [4.3, 7.4, 9.5], "spread": [4.1, 3.3, 2.8]}}}, "fastest_reaction_by_r²SCAN+rVV10_at_250_C": {"equation": "O–H* + Si(nPr)(OMe)₃ → O–Si(nPr)(OMe)₂* + MeOH", "sort": "exchange of its OMe with the face's O–H", "lengths_at_its_top_Å": {"O–H, parting": 1.36, "Si–O, parting": 1.78, "H–O, forming": 1.08, "Si–O, forming": 2.09}, "barrier_eV": {"r²SCAN+rVV10": 1.37, "rev-vdW-DF2": 1.32, "optB88-vdW": 1.45, "HSE06-D3(BJ)": 1.47, "ωB97M-V": 1.46, "spread": "0.15 eV (11%)"}, "top_eV": {"r²SCAN+rVV10": -0.06, "rev-vdW-DF2": -0.04, "optB88-vdW": -0.26, "HSE06-D3(BJ)": -0.07, "ωB97M-V": -0.01, "spread": "0.25 eV"}, "reaction_energy_with_the_by_product_in_the_gas_eV": {"r²SCAN+rVV10": -0.9, "rev-vdW-DF2": -0.85, "optB88-vdW": -1.02, "HSE06-D3(BJ)": -1.0, "ωB97M-V": -0.91, "spread": "0.17 eV (19%)"}, "desorption_barrier_of_the_by_product_eV": {"r²SCAN+rVV10": 0.4, "rev-vdW-DF2": 0.32, "optB88-vdW": 0.43, "HSE06-D3(BJ)": 0.33, "ωB97M-V": 0.39, "spread": "0.11 eV (27%)"}, "vibrations": "calculated", "log10_prefactor_per_second_at_250_C": 12.0}, "log10_rate_of_the_fastest_reaction_per_site_per_second": {"r²SCAN+rVV10": [-3.7, -3.2, -3.2], "rev-vdW-DF2": [-3.4, -3.3, -3.3], "optB88-vdW": [-4.5, -1.6, -1.6], "HSE06-D3(BJ)": [-4.8, -3.0, -3.1], "ωB97M-V": [-4.7, -3.6, -3.6], "spread": [1.4, 2.0, 2.0]}}}, "inhibitor_layers": {"Ru(0001)": {"form": "a layer of SiC₆H₁₅O₃ from Si(nPr)(OMe)₃, held by C–Ru and O–Ru bonds (Si(nPr)(OMe)₃ → SiC₆H₁₅O₃* + ½ H₂)", "molecules_in_the_cell": 3, "molecules_per_nm2": 1.9, "height_Å": 6.3, "bonds_to_the_face": {"C–Ru": {"for_each_molecule": 1.0, "mean_Å": 2.18}, "O–Ru": {"for_each_molecule": 2.0, "mean_Å": 2.29}}, "share_of_the_face_hidden_from_above": 0.91, "widest_opening_from_above_Å": 1.5, "widest_opening_with_one_missing_Å": 5.5, "energy_of_adding_the_first_eV": {"r²SCAN+rVV10": -1.76, "rev-vdW-DF2": -1.34, "optB88-vdW": -1.39, "spread": "0.42 eV (24%)"}, "loss_by_heat": {"equation": "C₆H₁₅O₃Si* → C₆H₁₄O₃Si + H*", "doubts": ["Some of these results are doubtful; see the notes after them."], "top_eV": {"r²SCAN+rVV10": 0.68, "rev-vdW-DF2": 0.66, "optB88-vdW": 0.75, "spread": "0.09 eV (13%)"}, "note": "In r²SCAN+rVV10 its top is crossed far faster than this, and the rate is set by the escape of what leaves.", "reaction_energy_with_the_by_product_adsorbed_eV": {"r²SCAN+rVV10": -0.1, "rev-vdW-DF2": -0.06, "optB88-vdW": 0.03, "spread": "0.13 eV (130%)"}, "reaction_energy_with_the_by_product_in_the_gas_eV": {"r²SCAN+rVV10": 2.07, "rev-vdW-DF2": 1.68, "optB88-vdW": 1.92, "spread": "0.39 eV (19%)"}, "vibrations": "calculated", "log10_rate_per_molecule_per_second": {"r²SCAN+rVV10": [-3.8, 1.1, 4.4], "rev-vdW-DF2": [1.3, 5.2, 7.8], "optB88-vdW": [-0.5, 3.7, 6.5], "spread": [5.1, 4.1, 3.4]}, "notes_on_the_results": {"doubts": ["The layer is crowded, in that its weakest molecule gains 0.7 eV less than a lone one in r²SCAN+rVV10. Any one molecule's loss can relieve that, so a fast loss may only thin the layer.", "Its molecules also rest on the face by a fully bonded N, O or S. Scissions at that atom weren't searched, so the layer may go far sooner than this."]}}}, "SiO₂": {"form": "a layer of SiC₅H₁₃O₂ from Si(nPr)(OMe)₃, held by Si–O bonds, in place of some of the face's H (Si(nPr)(OMe)₃ + H* → SiC₅H₁₃O₂* + CH₄O)", "molecules_in_the_cell": 4, "molecules_per_nm2": 2.8, "height_Å": 4.7, "bonds_to_the_face": {"Si–O": {"for_each_molecule": 1.0, "mean_Å": 1.64}}, "hydrogen_bonds": {"the face's O–H to its O": {"for_each_molecule": 0.2, "mean_Å": 1.66}}, "share_of_the_face_hidden_from_above": 0.97, "widest_opening_from_above_Å": 0.7, "widest_opening_with_one_missing_Å": 4.2, "face's_protons_left_in_the_cell": {"O–H": 2}, "energy_of_adding_the_first_eV": {"r²SCAN+rVV10": -0.97, "rev-vdW-DF2": -0.94, "optB88-vdW": -1.12, "HSE06-D3(BJ)": -1.1, "ωB97M-V": -1.0, "spread": "0.18 eV (19%)"}, "loss_by_heat": {"equation": "C₅H₁₃O₂Si* + H* → C₃H₈ + C₂H₆O₂Si*", "doubts": ["The step C₅H₁₃O₂Si* + H* → C₃H₈ + C₂H₆O₂Si* uses up a cell's 2 remaining acidic H, so by itself it can take at most 2 of its 4 molecules, and only thins the layer.", "Some of these results are doubtful; see the notes after them."], "top_eV": {"r²SCAN+rVV10": 2.6, "rev-vdW-DF2": 2.54, "optB88-vdW": 2.65, "HSE06-D3(BJ)": 2.67, "ωB97M-V": 2.79, "spread": "0.25 eV (10%)"}, "reaction_energy_with_the_by_product_in_the_gas_eV": {"r²SCAN+rVV10": -0.63, "rev-vdW-DF2": -0.66, "optB88-vdW": -0.49, "HSE06-D3(BJ)": -0.66, "ωB97M-V": -0.55, "spread": "0.17 eV (27%)"}, "vibrations": "calculated", "log10_rate_per_molecule_per_second": {"r²SCAN+rVV10": [-17.2, -11.5, -7.6], "rev-vdW-DF2": [-16.5, -10.9, -7.1], "optB88-vdW": [-17.7, -11.9, -8.0], "HSE06-D3(BJ)": [-17.9, -12.1, -8.1], "ωB97M-V": [-19.4, -13.3, -9.1], "spread": [2.9, 2.4, 2.0]}, "notes_on_the_results": {"doubts": ["A stretch of its way has no located saddle, and a higher one may lie there.", "The step C₅H₁₃O₃Si* + H* → C₅H₁₄O₃Si uses up a cell's 2 remaining acidic H, so by itself it can take at most 2 of its 4 molecules, and only thins the layer.", "The layer is crowded, in that its weakest molecule gains 0.3 eV less than a lone one in r²SCAN+rVV10. Any one molecule's loss can relieve that, so a fast loss may only thin the layer."]}}, "loss_by_H₂": {"equation": "C₅H₁₃O₂Si* + H₂ → C₅H₁₄O₂Si + H*", "doubts": ["Some of these results are doubtful; see the notes after them."], "top_eV": {"r²SCAN+rVV10": 2.55, "rev-vdW-DF2": 2.5, "optB88-vdW": 2.57, "HSE06-D3(BJ)": 2.55, "ωB97M-V": 2.64, "spread": "0.14 eV (5%)"}, "reaction_energy_with_the_by_product_in_the_gas_eV": {"r²SCAN+rVV10": 2.1, "rev-vdW-DF2": 1.87, "optB88-vdW": 2.33, "HSE06-D3(BJ)": 1.99, "ωB97M-V": 2.19, "spread": "0.46 eV (22%)"}, "vibrations": "calculated", "log10_rate_per_molecule_per_second": {"r²SCAN+rVV10": [-28.0, -22.1, -18.1], "rev-vdW-DF2": [-27.4, -21.6, -17.6], "optB88-vdW": [-28.2, -22.2, -18.2], "HSE06-D3(BJ)": [-28.0, -22.1, -18.0], "ωB97M-V": [-29.0, -22.9, -18.7], "spread": [1.6, 1.3, 1.1]}, "notes_on_the_results": {"doubts": ["This is of H₂'s binding. No bound state of the whole molecule was found.", "The layer is crowded, in that its weakest molecule gains 0.3 eV less than a lone one in r²SCAN+rVV10. Any one molecule's loss can relieve that, so a fast loss may only thin the layer."]}}, "notes_on_the_results": {"doubts": ["By r²SCAN+rVV10 this form wouldn't be taken up in 100 s at 100 Pa and then stay for a second, between 100 and 300 °C, so the layer may not form."]}}}, "precursor_on_a_full_layer": {"Ru(0001)": {"note": "These take the layer as given, though r²SCAN+rVV10 doesn't show it to stay at 250 or 350 °C.", "cell": "1.57 nm², with 175 atoms in the slab and its layer, 2×2 k-points and a cutoff of 540 eV", "whole_molecule": {"held_by": "no bond or hydrogen bond, going by distances", "shortest_distances_Å": {"its O to an inhibitor's H": 2.47}, "height_of_its_Ru_above_the_undisturbed_layer's_highest_heavy_atom_Å": 1.6, "bader_charge_of_the_bound_molecule_e": -0.02, "binding_energy_eV": {"r²SCAN+rVV10": -0.55, "rev-vdW-DF2": -0.41, "optB88-vdW": -0.65, "spread": "0.24 eV (44%)"}, "vibrations": "estimated", "desorption": {"log10_rate_constant_per_second": {"r²SCAN+rVV10": [12.3, "at once", "at once"], "rev-vdW-DF2": ["at once", "at once", "at once"], "optB88-vdW": [11.1, 12.4, "at once"]}}}, "fastest_reaction_by_r²SCAN+rVV10_at_250_C": {"equation": "Ru(tmm)(CO)₃ → C₇H₅O₃Ru* + H*, by C–H scission", "doubts": ["Some of these results are doubtful; see the notes after them."], "sort": "scission of one of its C–H bonds", "lengths_at_its_top_Å": {"C–H, parting": 1.68}, "barrier_eV": {"r²SCAN+rVV10": 0.69, "rev-vdW-DF2": 0.84, "optB88-vdW": 0.92, "spread": "0.23 eV (33%)"}, "reaction_energy_eV": {"r²SCAN+rVV10": -0.56, "rev-vdW-DF2": -0.14, "optB88-vdW": -0.25, "spread": "0.42 eV (75%)"}, "vibrations": "estimated", "log10_prefactor_per_second_at_250_C": 11.7, "notes_on_the_results": {"doubts": ["By r²SCAN+rVV10 at 250 °C its H could return within a second, so its rate holds only if that H is carried off.", "Its saddle wasn't followed down to the reactants and the products.", "The search moved inhibitors by up to 2.9 Å across the face, and the energies include that. No barrier to those moves was calculated, so the layer may block more than this shows."]}}, "log10_rate_of_the_fastest_reaction_per_site_per_second": {"r²SCAN+rVV10": [-2.0, -2.0, -2.0], "rev-vdW-DF2": [-5.4, -4.8, -4.3], "optB88-vdW": [-3.6, -3.3, -3.0], "spread": [3.4, 2.8, 2.3]}, "other_reactions": [{"equation": "[C₆H₁₅O₃Si]* + Ru(tmm)(CO)₃ → [C₆H₁₅O₃Si]Ru(tmm)(CO)₂* + CO, where the inhibitor's group is in square brackets", "doubts": ["Some of these results are doubtful; see the notes after them."], "r²SCAN+rVV10": {"reaction_energy_with_the_by_product_in_the_gas_eV": 1.16}, "notes_on_the_results": {"doubts": ["Its saddle wasn't followed down to the reactants and the products."]}}]}, "SiO₂": {"note": "These take the layer as given, though r²SCAN+rVV10 doesn't show it to stay at 150 or 250 or 350 °C.", "cell": "1.45 nm², with 181 atoms in the slab and its layer, 1×1 k-points and a cutoff of 540 eV", "whole_molecule": {"held_by": "no bond or hydrogen bond, going by distances", "shortest_distances_Å": {"its H to an inhibitor's O": 2.31}, "height_of_its_Ru_above_the_undisturbed_layer's_highest_heavy_atom_Å": 2.4, "bader_charge_of_the_bound_molecule_e": -0.01, "binding_energy_eV": {"r²SCAN+rVV10": -0.45, "rev-vdW-DF2": -0.4, "optB88-vdW": -0.62, "HSE06-D3(BJ)": -0.46, "ωB97M-V": -0.5, "spread": "0.22 eV (49%)"}, "vibrations": "estimated", "desorption": {"log10_rate_constant_per_second": {"r²SCAN+rVV10": ["at once", "at once", "at once"], "rev-vdW-DF2": ["at once", "at once", "at once"], "optB88-vdW": [11.5, 12.7, "at once"], "HSE06-D3(BJ)": ["at once", "at once", "at once"], "ωB97M-V": [12.9, "at once", "at once"]}}}, "fastest_reaction_by_r²SCAN+rVV10_at_250_C": {"equation": "[C₅H₁₃O₂Si]* + Ru(tmm)(CO)₃ → [C₅H₁₃O₂Si]Ru(tmm)(CO)₂* + CO, where the inhibitor's group is in square brackets", "doubts": ["Some of these results are doubtful; see the notes after them."], "sort": "an attack at a lone pair of the inhibitor's O", "lengths_at_its_top_Å": {"Ru–C, parting": 2.89, "Ru–O, forming": 2.84}, "barrier_eV": {"r²SCAN+rVV10": 1.73, "rev-vdW-DF2": 1.77, "optB88-vdW": 1.65, "HSE06-D3(BJ)": 1.81, "ωB97M-V": 1.56, "spread": "0.25 eV (14%)"}, "reaction_energy_with_the_by_product_in_the_gas_eV": {"r²SCAN+rVV10": 1.23, "rev-vdW-DF2": 1.31, "optB88-vdW": 1.04, "HSE06-D3(BJ)": 1.27, "ωB97M-V": 0.89, "spread": "0.42 eV (34%)"}, "desorption_barrier_of_the_by_product_eV": {"r²SCAN+rVV10": 0.12, "rev-vdW-DF2": 0.07, "optB88-vdW": 0.14, "HSE06-D3(BJ)": 0.09, "ωB97M-V": 0.12, "spread": "0.07 eV (58%)"}, "vibrations": "estimated", "log10_prefactor_per_second_at_250_C": 13.0, "notes_on_the_results": {"doubts": ["Its saddle wasn't followed down to the reactants and the products."]}}, "log10_rate_of_the_fastest_reaction_per_site_per_second": {"r²SCAN+rVV10": [-16.6, -13.6, -11.5], "rev-vdW-DF2": [-17.6, -14.4, -12.2], "optB88-vdW": [-13.6, -11.2, -9.5], "HSE06-D3(BJ)": [-17.5, -14.3, -12.1], "ωB97M-V": [-13.9, -11.4, -9.6], "spread": [4.0, 3.2, 2.7]}}}, "precursor_on_a_layer_with_one_molecule_missing": {"Ru(0001)": {"note": "These take the layer as given, though r²SCAN+rVV10 doesn't show it to stay at 250 or 350 °C.", "cell": "1.57 nm², with 150 atoms in the slab and its layer, 2×2 k-points and a cutoff of 540 eV", "not_searched": ["No further reaction was searched, since in the learned potential the precursor reacts freely with the face itself."], "whole_molecule": {"held_by": "bonding of its C to the face's Ru", "shortest_distances_Å": {"its C to the face's Ru": 2.32}, "height_of_its_Ru_above_the_undisturbed_layer's_highest_heavy_atom_Å": -1.1, "bader_charge_of_the_bound_molecule_e": -0.32, "binding_energy_eV": {"r²SCAN+rVV10": -1.09, "rev-vdW-DF2": -0.81, "optB88-vdW": -0.91, "spread": "0.28 eV (26%)"}, "vibrations": "estimated", "desorption": {"log10_prefactor_per_second_at_250_C": 17.6, "log10_rate_constant_per_second": {"r²SCAN+rVV10": [4.9, 7.3, 9.0], "rev-vdW-DF2": [8.1, 10.0, 11.2], "optB88-vdW": [6.9, 9.0, 10.4], "spread": [3.2, 2.7, 2.2]}}}, "fastest_reaction_by_r²SCAN+rVV10_at_250_C": {"equation": "Ru(tmm)(CO)₃ → Ru(tmm)(CO)₂* + CO*", "doubts": ["Some of these results are doubtful; see the notes after them."], "sort": "scission of its Ru–CO bond", "lengths_at_its_top_Å": {"Ru–C, parting": 2.12}, "barrier_eV": "Its top lies below the bound state that is given.", "top_eV": {"r²SCAN+rVV10": -4.03, "rev-vdW-DF2": -3.37, "optB88-vdW": -3.31, "spread": "0.72 eV (18%)"}, "reaction_energy_eV": {"r²SCAN+rVV10": -4.15, "rev-vdW-DF2": -3.49, "optB88-vdW": -3.43, "spread": "0.72 eV (17%)"}, "vibrations": "estimated", "notes_on_the_results": {"doubts": ["Other bonds changed too, or an inhibitor was pushed up, and the energies include that."]}}, "log10_rate_of_the_fastest_reaction_per_site_per_second": {"r²SCAN+rVV10": [4.2, 4.2, 4.1], "rev-vdW-DF2": [4.2, 4.2, 4.1], "optB88-vdW": [4.2, 4.2, 4.1], "spread": [0.0, 0.0, 0.0]}, "other_reactions": [{"equation": "Ru(tmm)(CO)₃ → its products* (Ru–C parted)", "doubts": ["Some of these results are doubtful; see the notes after them."], "r²SCAN+rVV10": {"reaction_energy_eV": -4.3}, "notes_on_the_results": {"doubts": ["No barrier was found.", "That nothing hinders its way from the gas is the learned potential's finding alone."]}}]}, "SiO₂": {"note": "These take the layer as given, though r²SCAN+rVV10 doesn't show it to stay at 150 or 250 or 350 °C.", "cell": "1.45 nm², with 161 atoms in the slab and its layer, 1×1 k-points and a cutoff of 540 eV", "whole_molecule": {"held_by": "no bond or hydrogen bond, going by distances", "shortest_distances_Å": {"its H to the face's O": 2.3}, "height_of_its_Ru_above_the_undisturbed_layer's_highest_heavy_atom_Å": -0.2, "bader_charge_of_the_bound_molecule_e": -0.01, "binding_energy_eV": {"r²SCAN+rVV10": -0.84, "rev-vdW-DF2": -0.77, "optB88-vdW": -1.09, "HSE06-D3(BJ)": -0.84, "ωB97M-V": -0.88, "spread": "0.32 eV (38%)"}, "vibrations": "estimated", "desorption": {"log10_prefactor_per_second_at_250_C": 17.6, "log10_rate_constant_per_second": {"r²SCAN+rVV10": [8.9, 10.6, 11.7], "rev-vdW-DF2": [9.7, 11.2, 12.2], "optB88-vdW": [6.0, 8.2, 9.7], "HSE06-D3(BJ)": [8.8, 10.5, 11.6], "ωB97M-V": [8.4, 10.2, 11.4], "spread": [3.7, 3.0, 2.5]}}}, "log10_rate_of_the_fastest_reaction_per_site_per_second": {"r²SCAN+rVV10": [-11.2, -11.5, -9.8], "rev-vdW-DF2": [-13.8, -13.3, -11.3], "optB88-vdW": [-8.3, -9.0, -7.7], "HSE06-D3(BJ)": [-12.9, -12.6, -10.7], "ωB97M-V": [-10.4, -9.3, -8.0], "spread": [5.5, 4.3, 3.6]}, "other_reactions": [{"equation": "O–H* + Ru(tmm)(CO)₃ → O–Ru(CO)₃(tmm·H)*", "doubts": ["Some of these results are doubtful; see the notes after them."], "r²SCAN+rVV10": {"reaction_energy_eV": -0.36}, "notes_on_the_results": {"doubts": ["At 250 °C its product mostly falls back.", "Its saddle wasn't followed down to the reactants and the products."]}}, {"equation": "[C₅H₁₃O₂Si]* + Ru(tmm)(CO)₃ → [C₅H₁₃O₂Si]Ru(tmm)(CO)₂* + CO, where the inhibitor's group is in square brackets", "doubts": ["Some of these results are doubtful; see the notes after them."], "r²SCAN+rVV10": {"reaction_energy_with_the_by_product_in_the_gas_eV": 1.01}, "notes_on_the_results": {"doubts": ["Its saddle wasn't followed down to the reactants and the products."]}}]}}, "comparison": {"about": "These are calculated steps on ideal slabs, and no forecast of whether or where a film grows, even where the methods agree. A rule that we built on such steps called 22 of 50 published cases of selective deposition rightly (44%), where always saying “no selectivity” gets 25. What follows comes from the same states as the rates above. The precursor's uptake is how often an empty site gains it for at least a second. Where the bound molecule stays that long, every collision is assumed to count, less any that a calculated saddle before that state turns back. Otherwise it's the collisions times the chance of its likeliest reaction that leaves its central atom there. It has a range where a product can fall back or carry that atom off, or where the whole molecule, if it ignored its neighbours, would fill most sites but leaves within a second, as the further step that uses that state up takes a second or no time. Where r²SCAN+rVV10 has a by-product leave within that second, its calculated exit is the further step, and gives no range. By our own criterion the inhibitor stays where a lone molecule takes the layer's form within 100 s at 100 Pa, and then can't return to the gas within a second. A form that loses an H to a metal, or an acidic one to a bare metallic nitride's N or a metal's adsorbed O (whose hop to the metal is assumed), stays instead unless it's over 0.2 eV uphill in free energy, with that H adsorbed or gone as H₂ at 0.1 Pa, and always where we lack the H's energy. The layer is then taken to be complete, unless heat removes one of its molecules, or takes one over the top of a scission on a metal (other than a β hydrogen's), within a second, which may only thin it, and the precursor then has no rate. Nor has it where a form that wouldn't last crosses such a top, or loses one of two fragments other than H, sooner than it returns to the gas. Otherwise, where no form stays the surface is taken to be clean, though a few molecules may still break there, and where only another form does, whose layer wasn't calculated, the precursor has no rate. A layer is full by our own cut-off on what a further molecule gains, and a missing molecule's site is as it was before the inhibitor came. Further bonds, cross-links and reactions of a molecule's leftover ligands are left out, and only a few sorts of loss were searched. A form that has given off a by-product is assumed not to return, though on a hydroxylated oxide it might, by taking a neighbouring OH's proton.", "the_inhibitor's_fate": {"Ru(0001)": {"note": "These leave out a possible way of decomposing, which wasn't searched.", "r²SCAN+rVV10": ["stays but loses a further H", "thins or decomposes", "thins or decomposes"], "rev-vdW-DF2": ["thins or decomposes", "thins or decomposes", "thins or decomposes"], "optB88-vdW": ["stays but loses a further H", "thins or decomposes", "thins or decomposes"]}, "SiO₂": {"r²SCAN+rVV10": ["reacts too slowly to stay", "reacts too slowly to stay", "reacts too slowly to stay"], "rev-vdW-DF2": ["reacts too slowly to stay", "reacts too slowly to stay", "reacts too slowly to stay"], "optB88-vdW": ["reacts too slowly to stay", "stays", "stays"], "HSE06-D3(BJ)": ["reacts too slowly to stay", "reacts too slowly to stay", "reacts too slowly to stay"], "ωB97M-V": ["reacts too slowly to stay", "reacts too slowly to stay", "reacts too slowly to stay"]}}, "log10_of_the_precursor's_uptake_on_Ru(0001)_over_that_on_SiO₂": {"without the inhibitor": {"r²SCAN+rVV10": [7.6, 8.0, "7.0 to 9.6"], "rev-vdW-DF2": [8.5, "7.9 to 9.6", "7.5 to 11.0"], "optB88-vdW": [4.5, "4.7 to 6.4", "4.8 to 8.3"], "spread": [4.0, 3.3, 2.7]}}, "at_250_C": {"the inhibitor": "By r²SCAN+rVV10, on Ru(0001) the inhibitor thins or decomposes, and on SiO₂ it reacts too slowly to stay. On Ru(0001) heat removes a better-held molecule of the layer in about 10^-1 s (C₆H₁₅O₃Si* → C₆H₁₄O₃Si + H*, +2.1 eV), which may only thin it, as it's crowded. What that leaves can differ from the calculated gap. On SiO₂ the inhibitor would react in about 10^3.2 s, so a longer dose or a slightly lower barrier would leave some of it. By optB88-vdW, on SiO₂ it stays.", "without the inhibitor": "By r²SCAN+rVV10, on Ru(0001) the precursor binds by 4.2 eV and stays, and is assumed to be taken up at every collision, which is an upper limit, as any barrier on its way in is left out. On Ru(0001) its bound state already has a bond far longer than in the gas, and so is partly reacted. On SiO₂ the precursor is taken up by reacting (O–H* + Ru(tmm)(CO)₃ → O–Ru(CO)₃(tmm·H)*), at about 10^-4 s⁻¹. Its calculated uptake is at least tenfold faster on Ru(0001) by all 3 methods."}}, "run_times": {"about": "Measured hours of all the calculations that this pair draws on, most of which other records share. A card is a GPU.", "programs": ["dft", "dft", "PET-MAD-S 1.6.0", "simple-dftd3 1.7"], "r²SCAN+rVV10": {"core_hours": 2131.2, "card_hours": 1.62}, "rev-vdW-DF2": {"core_hours": 255.38}, "optB88-vdW": {"core_hours": 301.88}, "HSE06-D3(BJ)": {"core_hours": 3.44, "card_hours": 0.26}, "ωB97M-V": {"core_hours": 17.34, "card_hours": 0.55}, "searches, and other runs": {"core_hours": 847.46, "card_hours": 0.28}}}